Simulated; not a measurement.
{"formula": "K2SrPa2O7", "space_group": "I4/mmm", "property": "spin–orbit splittings at the band edges", "method": {"name": "r²SCAN with spin–orbit coupling", "program": "dft", "known_error": "In our tests on 11 semiconductors with no atom heavier than tellurium, r²SCAN's split-off energies were typically 5% under the measured ones (in Carrier and Wei, arXiv:cond-mat/0403409), while its gaps are usually too narrow, and its spin splittings have had only one test against measurement (Sakano et al., arXiv:1205.3005)."}, "notes": ["The bands, and so the gap, were made self-consistent with spin–orbit coupling, with no atom moved.", "The crystal has an inversion, which with time reversal keeps every level twofold, so no band's spins are split.", "Coordinates of k are in the reciprocal axes of the conventional cell.", "The remaining notes are on the crystal's structure and ground state.", "Few compounds of Pa have been made, so a missing competing phase is likelier than usual.", "Where empty 5f levels set the gap, that in r²SCAN can be far narrower than a hybrid functional's, and we haven't tested it against measurement.", "With spin–orbit coupling a gap in r²SCAN is usually too narrow, so it needn't be nearer the real one than the gap without."], "values": {"r²SCAN_gap_without_the_coupling_eV": 3.56, "r²SCAN_gap_with_the_coupling_eV": 3.07, "valence_top_at": "Γ", "conduction_bottom_at": "zone-boundary point k = (0.5, 0.5, 0)", "valence_spin_splitting_meV": 0, "valence_spin_splitting_coefficient_α_eV_Å": 0, "conduction_spin_splitting_meV": 0, "conduction_spin_splitting_coefficient_α_eV_Å": 0}, "structure": {"cell": {"a": 4.37, "c": 22.368}, "sites": [["K", "4e", 0, 0, 0.1953], ["Sr", "2a", 0, 0, 0], ["Pa", "4e", 0, 0, 0.4026], ["O", "2b", 0, 0, 0.5], ["O", "4e", 0, 0, 0.312], ["O", "8g", 0, 0.5, 0.0836]], "relaxed_in": "r²SCAN", "starting_structure": "a calculated one from the Alexandria database"}, "ground_state": {"method": "r²SCAN", "program": "dft", "energy_above_hull_meV_per_atom": 49, "magnetic_order": "none"}, "notes_on_the_results": {"notes": ["Without the coupling, neither edge is a threefold level that lies clear of the other bands, so no split-off energy is given."]}, "run_times": {"this_property": ["r²SCAN+SOC single point with band energies (12 atoms, 49 k-points, with a search for the band edges over many further k-points): 34 s on 16 vCPUs (Intel Xeon)."]}}